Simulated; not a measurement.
{"property": "adsorption energy", "adsorbate": "tBuCOOH", "adsorbate_name": "pivalic acid", "adsorbate_formula": "C5H10O2", "surface": "TiN(111), with a full layer of O in the places of the next N", "series": ["Adsorption of the carboxylic acids, RCOOH, on TiN(111), with a full layer of O in the places of the next N, changing the group R", "Adsorption of tBuCOOH on TiN(111), changing how the surface is ended"], "definition": "The energy of the slab with one adsorbate, less those of the relaxed clean slab and the free adsorbate, so that a negative one means binding. It has no zero-point, thermal or spin–orbit term.", "method": "Plane-wave PAW DFT, with a dipole correction and Gaussian smearing of 0.2 eV, extrapolated to none. r²SCAN+rVV10 relaxed the slabs at a cutoff of 570 eV with a shifted 2×2 mesh, and their energies are single points with a shifted 3×3 mesh. rev-vdW-DF2 and vdW-DF2 each relaxed the lowest structure and its references again, with no search of its own (so a looser form may be lower in it) and with the slab scaled to its own lattice, at 510 eV (570 for vdW-DF2). The free adsorbate is in a box, at Γ with 0.01 eV of smearing, relaxed from a conformer that the learned potential OrbMol chose. The DFT code's cutoffs are the middle of a smooth edge, and its single points have its search for lower electronic states. The slab's runs have no spin.", "slab": "The slab was cut from the bulk crystal, with 7 atomic layers, of which 4 are Ti. The lowest 3 are held at the bulk's places. A held layer of O covers its back. Its cell has 48 Ti, 36 N and 24 O, and one adsorbate on one side, which is 1.08 per nm².", "search": "The learned potential PET-MAD with D3 and another learned potential proposed poses from 240 starts and 48 further moves. DFT took a few steps in 17 trials, and went on to relax 9. The search was for the whole molecule, and didn't look for its reactions, whose products may lie much lower. Starts were put in contact, so a barrier may lie between the gas and a structure here.", "known_errors": "This sort of face wasn't checked against measurements. On others r²SCAN+rVV10 mostly bound small adsorbates too strongly, with mean errors of 23% for atoms, radicals and CO on bare metals, 31% for other molecules there and 41% on bare conducting compounds. Against the RPA on its own structures, on Cu, Ru, Mo and TiN, r²SCAN+rVV10 bound molecules more strongly by 0.42 eV on average (44%, in 38 cases), and atoms and radicals by 0.45 eV (12%, in 17). rev-vdW-DF2 did so by 21% and 13%. In 70 random cases, two searches that were at least as thorough as this one differed by over 0.05 eV in five (by up to 1.2 eV, or about 50%), and in a sixth only one of them found a minimum with the molecule whole. So a lower structure is missed in a few per cent or more. In 25 cases, 1.3 to 2 times the area moved the energy by 0.02 eV on average (1%), and 0.19 at most. On ten metallic faces two more held layers moved CO's and O's energies by 0.06 eV on average (2%), and by 0.13 at most.", "notes": ["The full, ordered layer is an idealised ending."], "adsorption_energy_eV": {"r²SCAN+rVV10": -0.95, "rev-vdW-DF2": -0.8, "vdW-DF2": -1.33}, "agreement": "The 3 functionals agree on the sign. They span 0.53 eV, or 56% of r²SCAN+rVV10's value.", "lower_product_from_another_start": {"about": "So in r²SCAN+rVV10 the whole adsorbate is at best metastable. The barrier to this wasn't calculated and may be high, and other products may lie lower.", "binding": "It is split into C5H9O2 (bonded to the surface's Ti) and H (bonded to the surface's O). Within the adsorbate 1 O–H bond opened. Within the slab 3 Ti–N bonds opened.", "energy_from_the_same_zero_eV": {"r²SCAN+rVV10": -1.41, "rev-vdW-DF2": -1.18, "vdW-DF2": -1.8}}, "in_r²SCAN+rVV10": {"geometry": {"about": "A bond here is a distance within 0.4 Å of the sum of two covalent radii, or 0.3 Å with H.", "binding": "1 of its O is bonded to 1 Ti of the surface. It donates 1 hydrogen bond. Within the slab 3 Ti–N bonds opened.", "bonds_to_the_surface": {"adsorbate O (which had bonds to 1 C) to surface Ti (which had 3 N and 3 O among its neighbours)": {"ang": [1.98], "bond_index_ICOBI": [0.51]}}, "hydrogen_bonds_ang": [{"adsorbate O–H···O": 1.69}], "height_of_its_lowest_O_over_the_outermost_O_ang": 2.42, "its_most_changed_bonds_free_and_adsorbed_ang": {"C–O": [[1.357, 1.291], [1.205, 1.262]], "O–H": [[0.968, 1.005]], "C–C": [[1.519, 1.499], [1.535, 1.551], [1.535, 1.527], [1.525, 1.529]]}, "largest_move_in_the_slab_but_for_H_ang": {"Ti": 1.47}, "shortest_distance_to_its_periodic_images_ang": 6.41}, "parts_of_the_energy_eV": {"straining_the_slab": 1.48, "straining_the_adsorbate": 0.27, "between_its_periodic_images_without_the_slab": -0.01, "joining_the_two_in_those_shapes": -2.69}, "rVV10's_term_within_the_whole_eV": -0.26, "bader_charges_e": {"net_on_the_adsorbate's_atoms": 0.1, "at_its_closest_bonds_before_and_after": {"adsorbate O (which had bonds to 1 C)": [-1.23, -1.25], "surface Ti (which had 3 N and 3 O among its neighbours)": [2.09, 2.21]}}, "dipole_of_the_free_adsorbate_debye": 1.76, "work_function_clean_and_covered_eV": [5.64, 3.42], "d_band_centre_of_the_clean_site_from_the_fermi_level_eV": {"Ti": 0.69}, "other_relaxed_structures": [{"binding": "No atom of it is within bonding distance of the surface. It donates 1 hydrogen bond.", "energy_from_the_same_zero_eV": -0.5}], "structure": {"about": "In Å, from the slab's nearest atom, with z along the outward normal.", "cell_ang": [[10.347, 0.0, 0.0], [-5.174, 8.961, 0.0], [0.0, 0.0, 30.0]], "adsorbate": ["C -1.25 3.25 3.20", "C -0.79 1.97 3.94", "C -1.91 1.45 4.85", "C 0.49 2.24 4.73", "C -0.55 1.00 2.82", "O -1.51 0.38 2.30", "O 0.66 0.90 2.38", "H -2.17 3.08 2.63", "H -0.48 3.61 2.52", "H -1.45 4.02 3.95", "H -2.12 2.21 5.61", "H -2.82 1.27 4.29", "H -1.62 0.53 5.35", "H 1.27 2.65 4.09", "H 0.27 2.97 5.51", "H 0.86 1.34 5.20", "H 0.66 0.42 1.49"], "nearest_atoms_of_the_slab": ["O 0.00 0.00 0.00", "Ti -1.80 0.00 0.37", "O 2.51 1.49 -0.17", "O -0.08 2.98 -0.15", "O -2.69 1.51 -0.04", "Ti 0.76 1.52 -1.22", "O 2.51 -1.49 -0.17", "O -2.67 4.48 -0.17", "O -2.69 -1.52 0.00", "Ti 0.76 -1.51 -1.20", "O -0.09 5.95 -0.16", "Ti 3.39 0.01 -1.03", "Ti -1.78 2.96 -1.20", "Ti 0.78 4.49 -1.02", "O -0.08 -2.99 -0.15", "N -0.92 1.52 -2.38", "N -3.58 0.00 -2.37", "N -0.92 -1.53 -2.37"]}}, "as_the_other_functionals_relaxed_it": {"rev-vdW-DF2": {"lattice_longer_by_percent": 0.1, "bond_from_its_O_to_Ti_ang": 1.99}, "vdW-DF2": {"lattice_longer_by_percent": 2.5, "bond_from_its_O_to_Ti_ang": 2.04}}, "orbital_levels_from_the_vacuum_eV": {"about": "An empty level within 1.2 eV of the vacuum is left out.", "r²SCAN+rVV10": {"free_adsorbate": {"highest_filled": -6.61}}}, "runs_below": "They are those on the slab with its adsorbate, and any that ran out of memory. The references' had like inputs, and are left out with their warnings. The first steps were stopped after six on purpose, which the DFT code can call a failure.", "run_times": ["relaxations with a learned potential, and not DFT (125 atoms): 41 s on one shared H100.", "search for poses with the learned potential PET-MAD-S 1.6.0 and D3 (125 atoms): 1,584 s on 16 vCPUs (AMD EPYC).", "r²SCAN+rVV10 first steps from several poses in the DFT code, 5 runs (125 atoms): 576 to 2,726 s each on 8 vCPUs (AMD EPYC, Intel Xeon).", "r²SCAN+rVV10 relaxation, 9 runs (125 atoms): 575 to 3,022 s each on 8 vCPUs (AMD EPYC, Intel Xeon).", "run in the DFT code that needed more memory, 2 runs: 558 to 1,949 s each on 8 vCPUs (AMD EPYC, Intel Xeon).", "r²SCAN+rVV10 single point (125 atoms): 1,109 s on 16 vCPUs (Intel Xeon).", "r²SCAN+rVV10 single point, 2 runs (125 atoms): 555 to 620 s each on 8 vCPUs (AMD EPYC, Intel Xeon).", "rev-vdW-DF2 relaxation, 2 runs (125 atoms): 853 to 1,109 s each on 8 vCPUs (AMD EPYC, Intel Xeon).", "rev-vdW-DF2 single point, 2 runs (125 atoms): 108 to 113 s each on 8 vCPUs (AMD EPYC).", "vdW-DF2 relaxation, 2 runs (125 atoms): 707 to 2,597 s each on 8 vCPUs (AMD EPYC, Intel Xeon).", "vdW-DF2 single point, 2 runs (125 atoms): 132 to 160 s each on 8 vCPUs (AMD EPYC)."]}